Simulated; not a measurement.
{"molecule": "ScCl3(PH3)", "what": "The cross section and rate for the ionisation of trichloro(phosphine)scandium by electrons, with its polarisability, in the gas", "formula": "H3Cl3PSc", "ligands": {"PH3": "phosphine"}, "about": "Each species is calculated as one molecule in vacuum, in its lowest form found. Molecules are chosen to fill series, and some have never been made.", "series": ["The ions of MCl3(PH3), in the gas", "The ions of ScCl3L (L neutral), in the gas"], "method": {"structure": "The lowest form found of the neutral, a singlet, from starts that the learned potential OrbMol-v2 proposed. It was relaxed in ωB97X-D3(BJ), in PySCF.", "cross_section": "The binary-encounter-Bethe (BEB) model of Kim and Rudd (Phys. Rev. A 50, 3954), a formula with no fitted constant, on the binding and kinetic energies of Hartree–Fock orbitals from PySCF 2.15.1. Those are in def2-TZVP. The level with the largest share (95%) of the orbital that ωB97X-D3(BJ)'s ion lacks is moved to ωB97M-V's vertical ionisation energy, as is any that lies above that, and the others keep Hartree–Fock's energies, which are often too deep. The rates depend strongly on those levels, so they're rougher than the peak. It's the total over all the ions that a collision gives, but leaves out excitation followed by autoionisation. Orbitals of like energies are listed together. Atoms beyond Ne have that basis uncontracted, and SBKJC core potentials, after Huo and Kim (Chem. Phys. Lett. 319, 576). Ionisation from those cores is left out.", "on_G₀W₀'s_levels": "The same sum, on ωB97X-D3(BJ)'s orbitals in that basis, with their binding energies from PySCF's G₀W₀ (density-fitted, by analytic continuation), and with no level moved. Each estimates a band of the photoelectron spectrum, without spin–orbit coupling, though beyond about 20 eV a real band often breaks up into satellites. Levels that DFT puts deeper than 40 eV only keep DFT's energies, and are marked so. A level's make-up is Löwdin's, in the free atoms' orbitals.", "dipole_and_polarisability": "ωB97M-V without its VV10 term, in PySCF, with all electrons in x2c-TZVPPall and diffuse functions. The polarisability is the electronic part alone, from the dipole in small static fields."}, "checks_against_measurements": ["On 1 measured peak cross section of a transition metal's compound, BEB on Hartree–Fock's levels is off by 0.30 Å² (2.0%), but that is too few to judge. BEB on G₀W₀'s levels is off by 9.7%.", "The rates, and the cross sections away from the peak, aren't checked.", "On 23 measured first photoelectron bands of transition metals' compounds (mostly closed shells), G₀W₀ is off by a mean of 0.25 eV (2.6%) and at most 0.7 eV, which passes the limit of 5% that was set beforehand. Their deeper levels aren't checked.", "On 16 measured polarisabilities (of hydrides, halides, three metallocenes and OsO4), ωB97M-V is off by a mean of 0.31 Å³ (3.6%), which passes the limit of 6% that was set beforehand, as do its trends. It had no case like this one, so this counts as unchecked."], "vertical_ionisation_energy_eV": {"ωB97M-V": 11.08, "PBE0-D3(BJ)": 10.54, "r²SCAN-D4": 10.27, "B2GP-PLYP-D3(BJ)": 10.89, "CCSD(T)": 11.17}, "Hartree–Fock_orbitals_[binding_eV,kinetic_eV,electrons]": [[11.9, 23.2, 2, "moved to the ionisation energy"], [12.1, 22.2, 2], [12.5, 22.2, 8], [13.2, 27.2, 4], [13.3, 21.2, 2], [14.1, 20.0, 2], [16.4, 16.8, 4], [25.3, 10.3, 2], [28.6, 15.7, 6], [45.7, 56.8, 6], [73.5, 32.6, 2]], "BEB_cross_section_Å²": {"12 eV": 0.112, "15 eV": 2.16, "20 eV": 6.46, "30 eV": 11.9, "50 eV": 16.0, "70 eV": 16.7, "100 eV": 16.0, "200 eV": 12.3, "500 eV": 7.08, "1000 eV": 4.25}, "its_peak": {"eV": 69, "Å²": 16.7}, "BEB_rate_coefficient_for_Maxwellian_electrons_m³_per_s": {"kT = 2 eV": {"value": 2.7e-16, "with_the_methods'_highest_and_lowest_ionisation_energies": [2.7e-16, 3.2e-16]}, "kT = 3 eV": {"value": 2.8e-15, "with_the_methods'_highest_and_lowest_ionisation_energies": [2.8e-15, 3.1e-15]}, "kT = 5 eV": {"value": 2.1e-14, "with_the_methods'_highest_and_lowest_ionisation_energies": [2.1e-14, 2.2e-14]}, "kT = 10 eV": {"value": 1.2e-13, "with_the_methods'_highest_and_lowest_ionisation_energies": [1.2e-13, 1.2e-13]}}, "on_G₀W₀'s_levels": {"G₀W₀_levels_[binding_eV,kinetic_eV,electrons,make-up]": [[11.3, 23.3, 4, "90% Cl 3p"], [11.7, 23.0, 8, "91% Cl 3p"], [12.3, 28.7, 4, "86% Cl 3p"], [12.5, 23.9, 2, "61% Cl 3p, 24% P 3p"], [13.2, 18.5, 2, "43% Cl 3p, 39% P 3p"], [15.7, 16.8, 4, "49% H 1s, 46% P 3p"], [22.8, 10.4, 2, "57% P 3s, 36% H 1s"], [23.9, 15.9, 6, "90% Cl 3s"], [40.1, 56.2, 6, "98% Sc 3p", "DFT's"], [63.0, 32.2, 2, "98% Sc 3s", "DFT's"]], "BEB_cross_section_Å²": {"12 eV": 0.265, "15 eV": 3.12, "20 eV": 7.85, "30 eV": 13.9, "50 eV": 18.2, "70 eV": 18.7, "100 eV": 17.8, "200 eV": 13.6, "500 eV": 7.75, "1000 eV": 4.64}, "its_peak": {"eV": 66, "Å²": 18.7}, "BEB_rate_coefficient_for_Maxwellian_electrons_m³_per_s": {"kT = 2 eV": 4e-16, "kT = 3 eV": 3.8e-15, "kT = 5 eV": 2.7e-14, "kT = 10 eV": 1.4e-13}, "agreement": "Its first level, at 11.22 eV, is 1% above ωB97M-V's vertical ionisation energy. Its peak is 12% above that on Hartree–Fock's levels, and its rate at kT = 3 eV is 34% above theirs."}, "in_ωB97M-V": {"dipole_moment_D": 4.38, "mean_polarisability_Å³": 15.4}, "atoms_in_ωB97X-D3(BJ)_Å": "Sc 0.000 0.000 0.000; Cl 1.710 -1.348 -0.710; Cl -1.222 1.166 -1.547; Cl -0.808 -0.241 2.130; P 1.619 2.041 0.618; H 2.617 1.806 1.577; H 2.396 2.594 -0.412; H 1.044 3.208 1.145", "run_times": ["ωB97X-D3(BJ) relaxations of a neutral species, with its vibrations, and its single points in four functionals and with spin–orbit coupling, and its ions at that structure, its Hartree–Fock orbitals and its dipole in small fields, in PySCF (8 atoms): 897 s on 4 vCPUs (AMD EPYC).", "ωB97X-D3(BJ) single points of a neutral and its cation, with the neutral's Hartree–Fock orbitals and G0W0 levels, in PySCF (8 atoms): 116 s on 4 vCPUs (AMD EPYC)."]}